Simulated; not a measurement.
{"material": "amorphous Ga₃₈In₃₇Sn₂₅ oxide", "family": "amorphous oxide semiconductors", "design": {"base": "Sn", "second": "Ga", "second_percent": 38, "third": "In", "third_percent": 37, "fourth": null, "fourth_percent": 0}, "nominal_atomic_percent": {"Ga": 14.48, "In": 14.1, "O": 61.9, "Sn": 9.52}, "method": "One cell of this glass, which learned potentials quenched from the melt and DFT then relaxed. One cell's values scatter about the glass's. Springs kept the hot anions from pairing. So fast a quench leaves more disorder than a real glass has, and the composition may really crystallise or unmix. VASP then calculated the cells in r²SCAN+rVV10 at one k-point, without spin. A cell counts as relaxed if no force is over 0.15 eV/Å. A learned potential proposes how the ions follow a strain or a field, and directions in which it slides are pinned. That can leave one cell's modulus a fifth too high. The moduli are Voigt's averages, an upper bound. Neighbours are counted within 1.32 times the cation's usual distance to its three nearest anions, and their means are over the cations. The mean bond length averages each kind of bond's median. The formation energy is from the elements' crystals and molecules, whose runs had their own cutoff and k-meshes, with no correction. The electrons' responses are plain r²SCAN's. ε∞ is from our DFT code, by perturbation theory on a 3×3×3 mesh, with the cells as VASP had relaxed them. The ions' part of κ is VASP's, with Born charges from a finite field at one k-point. The spectrum is VASP's, of independent electrons on a 3×3×3 mesh, with the empty bands raised by HSE06's shift. Tauc's line is fitted where α is 30,000 to 200,000 per cm, and no gap is given where it ends well below the cells' lowest transitions. The index is at 633 nm, from our DFT code's ε∞, with that spectrum's dispersion.", "check_against_measurements": {"summary": "Against measurements on dense films and bulk glasses of oxides and oxynitrides, this method's mean error, and its root-mean-square error in a change, were: density 1% low and 5% (45 cases); Young's modulus 18% low and 21% (29 cases); index 1% high and 3% (34 cases); dielectric constant κ 3% low and 37% (76 cases); Tauc gap 13% low and 23% (31 cases, and 1 with no value). Over amorphous materials of all sorts, they were 1% high and 2% for 50 bond lengths, and 1% high and 13% for 53 coordination numbers. No formation energy or thermal conductivity was compared. Those cases had ε∞ from VASP's finite field at one k-point, so the index and κ with our DFT code's ε∞ haven't been compared with measurements.", "properties": {"density": {"bar": "met", "least_change_taken_as_resolved": "12%"}, "Young's modulus": {"bar": "missed, with an error in a change of 21% (23% among films), against a bar of 11% and 64% for predicting no change", "least_change_taken_as_resolved": "26%"}, "refractive index": {"bar": "missed, with an error in a change of 4.1% among films, against a bar of 3.5% and 19% for predicting no change", "least_change_taken_as_resolved": "7%"}, "dielectric constant κ": {"bar": "missed, with an error in a change of 37% (45% among films), against a bar of 15% and 90% for predicting no change", "least_change_taken_as_resolved": "57%"}, "mean bond length": {"bar": "missed, with an error in a change of 2.7% among films, against a bar of 2% and 22% for predicting no change", "least_change_taken_as_resolved": "4%"}, "mean coordination number": {"bar": "missed, with an error in a change of 13% (15% among films), against a bar of 10% and 69% for predicting no change", "least_change_taken_as_resolved": "17%"}}}, "atoms_in_the_cell": {"Ga": 14, "In": 14, "O": 62, "Sn": 10}, "density_g_per_cm3": 6.214, "youngs_modulus_gpa": 106.248, "mean_coordination": 5.263, "mean_bond_length_angstrom": 2.048, "formation_energy_ev_per_atom": -1.863, "static_dielectric_constant": 13.734, "refractive_index": 2.064, "bulk_modulus_gpa": 121.195, "shear_modulus_gpa": 39.238, "electronic_dielectric_constant": 4.075, "hse06_gap_between_levels_at_gamma_ev": 2.611, "failures": [], "structure_from_the_learned_potential": {"cubic_cell_side_angstrom": 10.853, "positions_angstrom": {"Ga": [[4.535, 4.137, 3.922], [3.201, 9.993, 5.364], [1.441, 3.437, 4.279], [3.9, 6.774, 10.503], [6.844, 6.042, 3.75], [6.392, 3.153, 7.149], [10.207, 6.14, 3.653], [2.432, 7.073, 7.889], [3.628, 2.103, 5.927], [1.588, 4.378, 9.652], [7.941, 0.901, 3.159], [0.132, 5.051, 6.607], [5.351, 6.117, 6.769], [5.44, 9.889, 10.515]], "In": [[3.799, 2.496, 10.643], [10.393, 2.886, 1.412], [7.84, 8.622, 1.6], [0.129, 9.069, 4.872], [2.544, 10.084, 9.888], [4.847, 0.751, 2.84], [3.768, 8.685, 2.118], [2.867, 6.849, 4.98], [8.726, 3.53, 4.837], [1.256, 1.846, 7.597], [9.471, 3.189, 8.944], [0.36, 8.579, 1.467], [7.739, 8.501, 9.114], [5.37, 0.243, 7.739]], "O": [[0.758, 6.758, 0.466], [2.705, 4.487, 3.385], [3.453, 6.723, 1.482], [7.122, 1.302, 7.273], [4.93, 10.031, 5.988], [6.633, 6.858, 5.482], [5.921, 4.689, 2.802], [3.947, 8.622, 10.422], [7.409, 9.864, 10.795], [8.5, 5.337, 3.708], [4.37, 2.351, 4.268], [4.327, 0.471, 9.781], [7.966, 4.813, 0.365], [9.159, 5.203, 6.668], [0.39, 9.94, 3.076], [4.296, 8.27, 4.108], [2.334, 4.145, 0.529], [1.006, 0.242, 8.942], [0.796, 2.181, 3.155], [5.287, 9.9, 1.523], [10.709, 4.894, 2.154], [9.566, 7.849, 8.079], [8.392, 7.352, 10.76], [1.26, 6.858, 3.4], [2.414, 2.767, 9.15], [4.418, 5.424, 5.193], [6.529, 10.67, 3.858], [5.926, 9.427, 8.753], [9.6, 7.376, 2.205], [2.696, 0.586, 6.456], [2.132, 9.715, 1.126], [1.651, 8.537, 8.657], [0.248, 1.03, 0.818], [10.493, 10.207, 6.503], [9.838, 7.384, 5.043], [8.78, 1.328, 4.814], [1.489, 6.233, 6.541], [3.992, 7.332, 6.976], [6.79, 3.785, 5.487], [3.09, 10.638, 3.587], [5.615, 3.558, 10.791], [2.07, 3.102, 5.96], [8.962, 10.501, 8.702], [1.986, 8.691, 5.612], [5.672, 6.522, 10.52], [4.768, 2.201, 7.318], [10.361, 9.384, 10.575], [3.303, 1.471, 1.526], [10.803, 4.429, 4.806], [7.81, 9.196, 6.119], [10.548, 4.297, 10.48], [8.787, 10.543, 2.011], [5.326, 4.698, 7.913], [8.633, 2.802, 2.632], [0.469, 4.066, 8.112], [8.838, 2.101, 10.708], [7.061, 6.72, 8.044], [9.98, 1.971, 7.301], [6.785, 7.798, 3.131], [7.565, 3.713, 8.56], [2.712, 5.929, 9.333], [6.495, 1.659, 2.031]], "Sn": [[9.691, 5.979, 0.555], [9.228, 0.169, 0.028], [7.001, 3.456, 1.458], [8.473, 7.092, 6.54], [1.623, 0.554, 2.28], [6.197, 8.949, 4.824], [8.758, 0.406, 6.665], [10.736, 9.458, 8.446], [6.528, 5.104, 9.529], [1.846, 5.573, 1.839]]}}, "structure_relaxed_by_dft": {"cubic_cell_side_angstrom": 10.837, "positions_angstrom": {"Ga": [[4.54, 4.118, 3.92], [3.204, 9.957, 5.365], [1.436, 3.426, 4.274], [3.897, 6.76, 10.493], [6.792, 6.021, 3.766], [6.38, 3.158, 7.136], [10.179, 6.124, 3.648], [2.439, 7.07, 7.872], [3.618, 2.089, 5.938], [1.588, 4.36, 9.635], [7.933, 0.904, 3.14], [0.136, 5.028, 6.592], [5.368, 6.143, 6.77], [5.438, 9.859, 10.493]], "In": [[3.798, 2.484, 10.617], [10.371, 2.88, 1.408], [7.798, 8.604, 1.596], [0.128, 9.06, 4.876], [2.533, 10.079, 9.888], [4.836, 0.742, 2.832], [3.76, 8.665, 2.126], [2.865, 6.834, 4.957], [8.703, 3.52, 4.827], [1.24, 1.826, 7.583], [9.449, 3.179, 8.928], [0.349, 8.565, 1.48], [7.748, 8.503, 9.09], [5.355, 0.254, 7.744]], "O": [[0.757, 6.749, 0.464], [2.702, 4.494, 3.399], [3.457, 6.7, 1.492], [7.11, 1.307, 7.263], [4.941, 10.026, 5.993], [6.653, 6.89, 5.49], [5.905, 4.666, 2.764], [3.934, 8.61, 10.399], [7.4, 9.86, 10.774], [8.463, 5.329, 3.713], [4.361, 2.332, 4.27], [4.331, 0.469, 9.773], [7.956, 4.813, 0.37], [9.137, 5.175, 6.659], [0.383, 9.934, 3.083], [4.276, 8.291, 4.125], [2.337, 4.127, 0.537], [0.989, 0.254, 8.955], [0.791, 2.177, 3.141], [5.295, 9.859, 1.528], [10.687, 4.886, 2.152], [9.584, 7.822, 8.062], [8.385, 7.341, 10.726], [1.256, 6.863, 3.381], [2.41, 2.741, 9.129], [4.491, 5.48, 5.125], [6.521, 10.668, 3.859], [5.927, 9.402, 8.72], [9.56, 7.362, 2.207], [2.689, 0.565, 6.475], [2.128, 9.694, 1.135], [1.661, 8.538, 8.636], [0.242, 1.023, 0.811], [10.506, 10.215, 6.501], [9.841, 7.362, 5.052], [8.768, 1.327, 4.806], [1.516, 6.192, 6.522], [4.001, 7.348, 6.961], [6.756, 3.779, 5.454], [3.073, 10.641, 3.598], [5.608, 3.564, 10.76], [2.057, 3.093, 5.961], [8.943, 10.476, 8.683], [1.974, 8.66, 5.625], [5.682, 6.546, 10.509], [4.751, 2.216, 7.336], [10.35, 9.359, 10.555], [3.293, 1.461, 1.514], [10.779, 4.426, 4.786], [7.838, 9.215, 6.094], [10.528, 4.287, 10.467], [8.778, 10.511, 2.005], [5.307, 4.709, 7.905], [8.616, 2.797, 2.625], [0.461, 4.05, 8.102], [8.804, 2.093, 10.692], [7.064, 6.713, 8.037], [9.95, 1.969, 7.283], [6.747, 7.784, 3.129], [7.552, 3.721, 8.548], [2.708, 5.913, 9.318], [6.474, 1.647, 2.0]], "Sn": [[9.675, 5.973, 0.554], [9.22, 0.163, 0.026], [6.988, 3.448, 1.444], [8.48, 7.072, 6.535], [1.617, 0.551, 2.278], [6.2, 8.95, 4.824], [8.74, 0.396, 6.646], [10.731, 9.449, 8.43], [6.515, 5.112, 9.517], [1.844, 5.558, 1.837]]}}, "run_times": ["r²SCAN response to a field in our DFT code, 4 runs (97 to 100 atoms): 26 s each on one H100."]}